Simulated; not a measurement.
{"property": "binding energies and charge levels of a defect pair", "host": "β-Ga₂O₃", "formula": "Ga2O3", "space_group": "C2/m", "defect": "Ca on a site of Ga next to an interstitial Ga", "symbol": "Ca_Ga–Ga_i", "method": "The defects' values and the gaps are calculated by DFT, and not measured. The main ones are the hybrid HSE06's, with PBE0's and r²SCAN's beside them where those were obtained. The program is the DFT code, a plane-wave PAW code, at 420 eV, with one mean-value k-point in each supercell. In every functional the cell is held at r²SCAN's lattice, and the host's sites and the distances between them are r²SCAN's. At each charge r²SCAN relaxed many starts in the small cell (sites, bonds made or broken, spins and random moves), and the best of those in the main cell. HSE06 then relaxed the best few at the charges that might be stable, with further starts where a carrier might settle on one atom. PBE0, whose gap is wider, relaxed HSE06's lowest states again. Charged cells have Kumagai and Oba's correction (Phys. Rev. B 89, 195205), by our own code, with the static permittivity. Band edges are the perfect crystal's in the same functional, a hybrid's from a coarse mesh plus r²SCAN's change to a fine one, and they aren't shifted to the measured gap. As a check of the size, r²SCAN's lowest structures were relaxed again in the large cell. There is no spin–orbit coupling, dispersion term or vibrational energy. Each run's spin is collinear and fixed. Open shells with no net spin were tried only on dangling bonds in a covalent crystal, or where some moments had turned over by themselves. Holes on separate anions were mostly tried only with parallel spins, so their net spin is undecided.", "known_error": "Against 60 measured levels of pairs, most of them in Si and none a deep one in an oxide, this method's HSE06 missed by 0.09 eV on average and by at most 0.42, so close levels or spins may be in the wrong order, and 14 of the 60 came out metastable or at or beyond a band's edge. Against 18 measured binding energies HSE06 missed by 0.21 eV on average and by at most 0.74, nearly always binding too strongly. Other functionals' values weren't checked against measurements. Levels in wide-gap oxides and nitrides are probably less sure, since they move with the share of exact exchange. The large cell moved about 95% of r²SCAN's levels and bindings by 0.09 eV or less, though it tends to move a layered host's further. Searching 61 defects again, with three times the random moves, found a lower state in HSE06 for 5 of them, by 0.2 to 0.5 eV, and at 7 of 183 stable charges.", "definitions": "The two parts are nearest neighbours of their kinds of site, and an interstitial lies beside its partner or on an atom beside it. A binding energy is the separate parts' energy less the pair's, so it's positive where they attract. At a fixed charge the parts share it in the cheapest way that their counted states allow, which may leave a hole (h⁺) or an electron (e⁻) to the crystal. At a given Fermi level each has its own stable charge, and electrons come and go at that level. A neutral defect is the lowest of its neutral state and its charged ones with their carriers given to the crystal, at the band's edge or self-trapped. Each charge has the lowest sites, shape and spin that were found for it, so a level may join states on unlike sites. Levels are thermodynamic. Stable charges, structures and unlabelled values are HSE06's. A level at or just beyond an edge is of a localised state, and may lie inside the real gap, above all where HSE06's is too narrow. Another functional's values are for the same charges, from its own valence band, and may lie outside its own gap. They're left out where no such state was obtained in it, or its lowest isn't counted. A state isn't counted if a carrier has over 30% of its weight spread on the far half of the atoms, so shallow, hydrogen-like levels are missing, and such a donor or acceptor shows as charged across the gap. Nor is one in which the host breaks down at an extreme charge, by joining its anions with more holes than the parts bring or by further atoms leaving their sites, though most that have a milder charge's shape do count, as do most pairs with v_O at +2. Such states weren't searched in full. A state's energy is its cell's less the perfect cell's, with its electrons exchanged at the valence band's top and no reservoir for its atoms. Its nearest atoms are in Å from its middle. An atom's moment is the spin in its share of the cell, which can be a neighbour's dangling bond's. A small v is a vacancy.", "band_gap_eV": {"HSE06": 4.18, "PBE0": 4.9, "r2SCAN": 3.03}, "binding_energies": {"at_fixed_charge": [{"reaction": "Ca_Ga(-1) + Ga_i(+3) → Ca_Ga–Ga_i(+2)", "binding_eV": {"HSE06": 1.62, "PBE0": 1.61, "r2SCAN": 1.66, "r2SCAN_in_the_large_cell": 1.64}}, {"reaction": "Ca_Ga(-1) + Ga_i(+1) → Ca_Ga–Ga_i(0)", "binding_eV": {"HSE06": 0.77, "PBE0": 0.77, "r2SCAN": 0.75, "r2SCAN_in_the_large_cell": 0.77}}], "by_fermi_level_in_HSE06": [{"fermi_level": "the host's own trapped hole's", "reaction": "Ca_Ga(+1) + Ga_i(+3) + 2 e⁻ → Ca_Ga–Ga_i(+2)", "binding_eV": {"HSE06": 0.89}}, {"fermi_level": "mid-gap", "reaction": "Ca_Ga(-1) + Ga_i(+3) → Ca_Ga–Ga_i(+2)", "binding_eV": {"HSE06": 1.62}}, {"fermi_level": "the conduction band's bottom", "reaction": "Ca_Ga(-1) + Ga_i(+1) → Ca_Ga–Ga_i(0)", "binding_eV": {"HSE06": 0.77}}], "between_neutral_defects_in_HSE06": {"binding_eV": {"HSE06": 4.19}, "with_their_carriers_in_the_crystal": ["Ga_i(+1)"]}}, "stable_charges_in_HSE06": [2, 0], "charge_transition_levels": [{"transition": "(+2/0)", "above_valence_band_eV": {"HSE06": 3.99, "PBE0": 4.38, "r2SCAN": 3.1, "r2SCAN_in_the_large_cell": 3.09}, "below_conduction_band_in_HSE06_eV": 0.19}], "levels_of_metastable_charges_between": [{"transition": "(+1/0)", "above_valence_band_eV": {"HSE06": 3.7, "r2SCAN": 2.83}, "below_conduction_band_in_HSE06_eV": 0.48}], "parts_alone": {"Ca_Ga": {"stable_charges_in_HSE06": [1, 0, -1], "charge_transition_levels": [{"transition": "(+1/0)", "above_valence_band_eV": {"HSE06": 0.45, "PBE0": 0.83, "r2SCAN": -0.67, "r2SCAN_in_the_large_cell": -0.66}, "below_conduction_band_in_HSE06_eV": 3.74}, {"transition": "(0/-1)", "above_valence_band_eV": {"HSE06": 0.77, "PBE0": 1.15, "r2SCAN": 0.2, "r2SCAN_in_the_large_cell": 0.21}, "below_conduction_band_in_HSE06_eV": 3.42}]}, "Ga_i": {"stable_charges_in_HSE06": [3, 1], "charge_transition_levels": [{"transition": "(+3/+1)", "above_valence_band_eV": {"HSE06": 3.57, "PBE0": 3.96, "r2SCAN": 2.64, "r2SCAN_in_the_large_cell": 2.65}, "below_conduction_band_in_HSE06_eV": 0.62}], "levels_of_metastable_charges_between": [{"transition": "(+3/+2)", "above_valence_band_eV": {"HSE06": 3.62, "PBE0": 4.02, "r2SCAN": 2.65, "r2SCAN_in_the_large_cell": 2.66}, "below_conduction_band_in_HSE06_eV": 0.56}, {"transition": "(+2/+1)", "above_valence_band_eV": {"HSE06": 3.51, "PBE0": 3.9, "r2SCAN": 2.63, "r2SCAN_in_the_large_cell": 2.64}, "below_conduction_band_in_HSE06_eV": 0.67}]}}, "states": [{"method": "HSE06", "charge": 2, "stable_for_fermi_levels_eV": [0.0, 3.99], "net_spin_μB": 0, "structure": "One Ga lies between the sites, with 4 O at 1.76 to 1.88 Å. One Ga lies between the sites, with 6 O at 1.83 to 2.29 Å and 1 Ga at 2.55 Å. One Ca lies 0.70 Å from a 6-fold site of Ga, with 7 O at 2.04 to 2.60 Å. A 4-fold site of Ga is empty, 1.71 Å from the Ga, 1.36 Å from the Ga and 3.94 Å from the Ca.", "energy_eV": {"HSE06": -1823.525}, "of_which_Kumagai_Oba_correction_eV": 0.867, "nearest_atoms": ["Ga -0.43 0.01 -0.97", "Ga 1.85 0.01 0.78", "Ca -2.62 -0.01 0.60", "O -0.03 0.01 0.86", "O 0.77 0.01 -2.26", "O 2.26 -1.51 -0.15", "O 2.28 1.53 -0.14", "O -1.61 1.46 -1.05", "O -1.60 -1.46 -1.04", "O -4.38 0.00 -0.43", "O 3.76 0.01 1.58", "O -2.20 1.77 1.76", "O -2.19 -1.78 1.79", "O 1.64 1.40 2.56", "O 1.65 -1.41 2.56", "Ga 2.76 -0.01 3.17", "O -4.40 -0.01 2.45"], "next_state_found": {"method": "HSE06", "higher_by_eV": {"HSE06": 0.3}, "net_spin_μB": 0, "structure": "One Ga lies between the sites, with 4 O at 1.81 to 1.87 Å and 1 Ga at 2.53 Å. One Ca lies 0.79 Å from a 6-fold site of Ga, with 7 O at 2.04 to 2.68 Å and 1 Ga at 2.62 Å. Those two atoms are 2.62 Å apart."}}, {"method": "HSE06", "charge": 1, "stable_for_fermi_levels_eV": null, "net_spin_μB": 1, "structure": "One Ga lies between the sites, with 4 O at 1.86 to 1.93 Å and 1 Ga at 2.47 Å. One Ca lies on a 6-fold site of Ga, with 6 O at 2.16 to 2.30 Å. One Ga lies between the sites, with 4 O at 1.82 to 2.12 Å and 1 Ga at 2.47 Å. A 6-fold site of Ga is empty, 1.39 Å from the Ga, 4.87 Å from the Ca and 1.08 Å from the Ga. Its largest moments, in μB, are 0.28 on Ga and 0.18 on Ga.", "energy_eV": {"HSE06": -1819.242}, "of_which_Kumagai_Oba_correction_eV": 0.311}, {"method": "HSE06", "charge": 0, "stable_for_fermi_levels_eV": [3.99, 4.18], "net_spin_μB": 0, "structure": "One Ga lies between the sites, with 4 O at 1.93 to 2.04 Å and 1 Ga at 2.25 Å. One Ca lies on a 6-fold site of Ga, with 6 O at 2.17 to 2.32 Å. Those two atoms are 3.58 Å apart. Of the host's other atoms, these have drawn apart: O–Ga from 1.94 to 2.99 Å, O–Ga from 1.94 to 2.96 Å and O–Ga from 2.01 to 2.86 Å.", "energy_eV": {"HSE06": -1815.539}, "of_which_Kumagai_Oba_correction_eV": 0, "nearest_atoms": ["Ga 1.02 0.81 -1.22", "Ca -1.02 -0.81 1.22", "O -0.58 0.96 -0.15", "O 1.54 2.63 -0.74", "O 1.44 -1.05 -0.68", "O -0.13 0.74 -2.91", "O -0.70 -2.64 0.10", "O -3.18 -0.80 0.95", "Ga 2.72 0.75 -2.69", "O 0.99 -0.77 2.25", "O -1.20 0.90 2.77", "O -1.21 -2.46 2.84", "Ga -1.59 0.75 -1.74"], "next_state_found": {"method": "HSE06", "higher_by_eV": {"HSE06": 0.18}, "net_spin_μB": 0, "structure": "One Ga lies between the sites, with 4 O at 1.92 to 2.07 Å and 1 Ga at 2.26 Å. One Ca lies on a 6-fold site of Ga, with 6 O at 2.17 to 2.36 Å. Those two atoms are 3.47 Å apart. Of the host's other atoms, these have drawn apart: Ga–O from 1.94 to 2.93 Å, Ga–O from 2.01 to 2.96 Å and Ga–O from 1.94 to 2.99 Å."}}], "search": {"charges_tried": [-2, -1, 0, 1, 2], "r2SCAN_relaxations_in_the_small_cell": 347, "r2SCAN_relaxations_in_the_main_cell": 32, "HSE06_relaxations": 13}, "host_crystal": {"lattice": "relaxed in r²SCAN", "primitive_cell_Å": ["0.0000 3.0389 0.0000", "-1.3883 0.0000 5.6397", "6.1273 -1.5195 0.0024"], "atoms_Å": ["Ga 0.7000 0.0000 1.6630", "Ga 4.0390 1.5195 3.9792", "Ga 3.9246 0.0000 1.0480", "Ga 0.8144 1.5195 4.5941", "O 1.1667 0.0000 3.4363", "O 3.5723 1.5195 2.2059", "O 2.0360 0.0000 0.3591", "O 2.7030 1.5195 5.2830", "O 5.0319 0.0000 4.2674", "O -0.2929 1.5195 1.3748"], "static_permittivity_in_r2SCAN_xx_yy_zz": [10.2, 10.4, 12.2], "supercells": {"small": {"atoms": 80, "nearest_image_Å": 9.5}, "main": {"atoms": 170, "nearest_image_Å": 12.6, "matrix": [[-2, -2, -1], [-4, 1, 0], [1, -1, -2]], "k_point": [0.23, -0.188, -0.083]}, "large": {"atoms": 340, "nearest_image_Å": 16.3}}}, "notes_on_the_results": {"notes_with_values_in_HSE06_unless_they_name_another_method": ["In HSE06 the host traps a hole by itself, 0.24 eV from the band's edge, so a further one that a defect holds no more than 0.05 eV deeper isn't counted."]}, "run_times": ["search of many r²SCAN relaxations, four at a time, in the small cell, 9 runs (80 to 81 atoms): 843 to 1,865 s each on 16 vCPUs (AMD EPYC, Intel Xeon).", "r²SCAN relaxation, in the main cell, 33 runs: 52 to 417 s each on 8 vCPUs (AMD EPYC, Intel Xeon).", "HSE06 band edges, in the primitive cell (10 atoms): 16 s on 32 vCPUs (AMD EPYC).", "r²SCAN band edges, in the primitive cell, 2 runs (10 atoms): 4 to 44 s each on 32 vCPUs (AMD EPYC).", "HSE06 relaxation, in the main cell, 14 runs: 6 to 14 s each on one H100.", "r²SCAN relaxation, in the large cell: 58 s on 32 vCPUs (AMD EPYC).", "r²SCAN relaxation, in the large cell, 2 runs: 7 to 8 s each on one H100.", "PBE0 relaxation, in the main cell, 3 runs: 6 to 7 s each on one H100.", "PBE0 band edges, in the primitive cell (10 atoms): 13 s on 32 vCPUs (AMD EPYC)."]}